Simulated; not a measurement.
{"formula": "SrBrF", "space_group": "P4/nmm", "property": "lattice thermal conductivity", "of": {"temperature_K": 600}, "method": {"name": "the phonons' Boltzmann equation with three-phonon, four-phonon and isotope scattering, and wave-like tunnelling between branches, on forces from r²SCAN", "program": "The DFT code, phono3py 4.13 and FourPhonon 1.3, with our own scripts for the force constants", "known_error": "In our test of r²SCAN near 300 K on 7 crystals with such strongly damped phonons, it was typically a factor of 1.4 from the measured value, and mostly too low."}, "notes": ["The crystal is taken as perfectly ordered, and any mixing of its elements on one kind of site, as in a solid solution, would usually lower the conductivity, and greatly if their masses differ widely.", "The conductivity is a mean over directions, for the perfect lattice as it is at 0 K, whether or not that survives to this temperature.", "The force constants were fitted to the forces in 108 randomly displaced supercells, with Born charges found by perturbation theory with r²SCAN.", "The strongest bonds set the cubic forces' share, which says little of a loosely held atom.", "The carriers' medians are weighted by the heat that each mode carries, and that of the free path needn't be the product of the other two. These medians follow whichever modes still carry the heat, so more scattering can raise them.", "Branches are counted from the lowest at each wavevector.", "The phonons' mesh has 2,025 wavevectors, and a listed mode's share of the heat is that of all its equivalent wavevectors together. The modes nearest Γ also stand for the longer waves that the mesh misses, so their shares, and those of the lowest frequencies, depend on the mesh. The four-phonon rates are sampled at random, so the lifetime and share of a mode that is scattered mostly that way can be far off.", "Tunnelling between branches is in the conductivity, and is left out of the shares of the heat and of the medians.", "The grains' walls are taken to scatter every phonon. The values by axis within one grain have the bulk crystal's tunnelling.", "Wavevectors q are in the reciprocal axes of the conventional cell.", "The remaining notes are on the crystal's structure and ground state.", "The gap of a halide in r²SCAN is typically 25 to 35% too narrow, by our tests."], "caution": "Some of these results are doubtful; see the notes after them.", "values": {"conductivity_W_per_m_K": 1.4, "conductivity_by_axis_W_per_m_K": {"a": 1.6, "b": 1.6, "c": 0.89}, "isotopically_pure_conductivity_W_per_m_K": 1.4, "conductivity_in_100_nm_grains_W_per_m_K": 1.3, "conductivity_by_axis_within_one_100_nm_grain_W_per_m_K": {"a": 1.5, "b": 1.5, "c": 0.83}, "frequency_below_which_heat_is_carried_in_100_nm_grains_cm-1": {"50%": 72, "90%": 168}, "percent_of_heat_by_the_lowest_three_branches_in_100_nm_grains": 57, "lattice_thermal_diffusivity_mm2_per_s": 0.75, "isochoric_heat_capacity_MJ_per_m3_K": 1.86, "heat_carriers": {"median_free_path_nm": 3.4, "median_speed_km_per_s": 2.0, "median_lifetime_ps": 1.8, "percent_of_heat_capacity_that_carries_half_the_heat": 4.7}, "frequency_below_which_heat_is_carried_cm-1": {"50%": 66, "90%": 156}, "percent_of_heat_by_frequency_cm-1": {"0 to 25": 17, "25 to 50": 19, "50 to 75": 21, "75 to 100": 19, "100 to 125": 11, "125 to 150": 3, "150 to 175": 2, "175 to 200": 0, "200 to 225": 1, "225 to 250": 3, "over 250": 5}, "percent_of_heat_by_branch": {"1": 19, "2": 21, "3": 22, "4": 6, "5": 6, "6": 6, "7 to 18": 20}, "modes_that_carry_the_most_heat": [{"branch": 3, "at": "q = (1/15, 0, 0)", "equivalent_wavevectors": 4, "frequency_cm-1": 22, "speed_km_per_s": 4.2, "lifetime_ps": 30, "percent_of_heat": 5.2}, {"branch": 2, "at": "q = (1/15, 1/15, 0)", "equivalent_wavevectors": 4, "frequency_cm-1": 18, "speed_km_per_s": 2.4, "lifetime_ps": 44, "percent_of_heat": 2.1}, {"branch": 3, "at": "q = (1/15, 0, 1/9)", "equivalent_wavevectors": 8, "frequency_cm-1": 30, "speed_km_per_s": 4.0, "lifetime_ps": 6.1, "percent_of_heat": 1.6}, {"branch": 2, "at": "q = (1/15, 1/15, 1/9)", "equivalent_wavevectors": 8, "frequency_cm-1": 22, "speed_km_per_s": 2.4, "lifetime_ps": 14, "percent_of_heat": 1.2}, {"branch": 1, "at": "q = (1/15, 0, 0)", "equivalent_wavevectors": 4, "frequency_cm-1": 13, "speed_km_per_s": 2.5, "lifetime_ps": 19, "percent_of_heat": 1.1}, {"branch": 2, "at": "q = (1/15, 0, 0)", "equivalent_wavevectors": 4, "frequency_cm-1": 13, "speed_km_per_s": 2.5, "lifetime_ps": 16, "percent_of_heat": 1.1}, {"branch": 3, "at": "q = (2/15, 1/15, 1/9)", "equivalent_wavevectors": 16, "frequency_cm-1": 53, "speed_km_per_s": 3.7, "lifetime_ps": 2.9, "percent_of_heat": 1.0}, {"branch": 1, "at": "q = (1/15, 0, 1/9)", "equivalent_wavevectors": 8, "frequency_cm-1": 12, "speed_km_per_s": 1.8, "lifetime_ps": 19, "percent_of_heat": 1.0}], "heat_capacity_weighted_anharmonic_linewidth_percent_of_frequency": 6.6, "cubic_forces_at_classical_thermal_displacements_percent_of_harmonic": 26, "four_phonon_percent_of_heat_carrying_phonons_scattering": 23, "tunnelling_percent_of_conductivity": 14}, "structure": {"origin_choice": 2, "cell": {"a": 4.218, "c": 7.408}, "sites": [["Sr", "2c", 0.25, 0.25, 0.1836], ["Br", "2c", 0.25, 0.25, 0.65], ["F", "2a", 0.75, 0.25, 0]], "relaxed_in": "r²SCAN", "starting_structure": "a calculated one from the Materials Project"}, "ground_state": {"method": "r²SCAN", "program": "dft", "energy_above_hull_meV_per_atom": 0, "magnetic_order": "none"}, "notes_on_the_results": {"notes": ["The conductivity would be 31% higher without four-phonon scattering, and 2% lower in the relaxation-time approximation.", "Our own correction for the longest sound waves, which phono3py's mesh samples poorly, gives 6% of the conductivity.", "Tunnelling isn't calculated again for the mean values without four-phonon scattering, with one isotope of each element and in grains, but is held at 0.20 W/(m K).", "By the fitted force constants, the lowest optical mode at Γ is 92 cm⁻¹, moving the atoms mostly perpendicular to c, with 62% of its kinetic energy on Br and 38% on Sr; and the lowest mode of the waves that double the cell, at Z, is 45 cm⁻¹, moving the atoms mostly perpendicular to c, with 64% of its kinetic energy on Sr, 23% on Br and 13% on F.", "At 600 K its phonons are strongly damped. Heat then also shifts their frequencies, which is left out, and can change the value by a third or more.", "A separate calculation of its harmonic spectrum, by frozen waves, found no imaginary mode at its own wavevectors."]}, "run_times": {"this_property": ["Drawing of randomly displaced supercells: 1 s on 4 vCPUs (AMD EPYC).", "r²SCAN single point, 112 runs: from 7 s (18 atoms, 2×2×2 k-mesh) to 23 s (30 atoms, 2×2×2 k-mesh) on 4 vCPUs (AMD EPYC), summing to 25 min.", "r²SCAN DFPT permittivity and Born charges with their ground state (6 atoms, 64 k-points, further k-points of its own for the field's response): 14 s on 4 vCPUs (AMD EPYC).", "phono3py and FourPhonon, phonon Boltzmann transport with three-phonon scattering and randomly sampled four-phonon processes, after a fit of force constants to given forces (6 atoms, 2,025 three-phonon q-points): 4.0 min on 16 vCPUs (AMD EPYC).", "Together these used 2.8 vCPU-hours."]}}